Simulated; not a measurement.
{"material": "amorphous Al₅₄Y₂₄Si₁₇B₅ oxide", "nominal_atomic_percent": {"Al": 20.89, "B": 1.93, "O": 61.32, "Si": 6.58, "Y": 9.28}, "how_its_cells_were_made": "The learned potential PET-MAD-S 1.6 cooled 6 melts of about 100 atoms (starting temperature 3600 to 4200 K) at 98 to 120 K/ps, with its pressure corrected to DFT's, to 45% of their starting temperature, and then to 300 K in a few ps. VASP, in r²SCAN+rVV10 without spin, then relaxed each glass's atoms and volume at 0 K. Springs kept the hot anions from pairing. So fast a quench leaves more disorder than a real glass has, and the composition may really crystallise or unmix.", "cell": "Number 2 of 6. One cell's values scatter about the glass's.", "atoms_in_the_cell": {"Al": 21, "B": 2, "O": 60, "Si": 6, "Y": 9}, "structure": {"method": "A learned potential's quench, last relaxed in r²SCAN+rVV10 by our DFT code.", "cubic_cell_side_angstrom": 10.559, "positions_angstrom": {"Al": [[0.73, 0.25, 7.09], [0.93, 3.98, 2.16], [4.93, 3.0, 1.22], [10.28, 9.74, 9.67], [7.0, 8.09, 5.27], [8.27, 9.98, 7.27], [10.1, 8.61, 5.24], [1.31, 6.94, 10.51], [9.35, 4.25, 3.73], [2.25, 3.81, 10.46], [3.28, 6.74, 3.84], [7.06, 4.98, 4.82], [0.07, 3.18, 6.54], [0.01, 4.47, 8.83], [4.04, 8.45, 6.08], [0.31, 7.05, 2.95], [7.28, 8.53, 10.32], [6.04, 7.42, 2.7], [1.32, 0.94, 0.94], [6.09, 10.45, 1.47], [9.68, 5.96, 6.51]], "B": [[6.08, 8.38, 7.97], [6.79, 4.73, 2.0]], "O": [[1.18, 1.83, 6.31], [7.63, 4.61, 3.1], [5.2, 1.44, 0.45], [3.69, 6.86, 5.5], [0.59, 7.73, 1.38], [9.13, 4.6, 10.05], [1.45, 5.12, 0.83], [6.85, 8.61, 1.62], [8.74, 5.39, 5.18], [6.03, 9.89, 10.33], [5.8, 8.34, 6.59], [8.91, 9.08, 10.52], [4.44, 2.93, 2.9], [4.0, 4.01, 0.11], [4.97, 2.92, 7.46], [7.33, 6.78, 10.13], [10.31, 0.71, 0.11], [4.7, 10.41, 2.58], [1.72, 2.62, 1.1], [2.89, 8.49, 7.32], [0.41, 10.08, 5.52], [3.11, 7.38, 0.06], [8.7, 0.77, 4.07], [4.78, 0.43, 8.42], [6.65, 6.7, 4.27], [7.67, 0.89, 6.52], [0.81, 6.08, 9.06], [1.79, 7.65, 3.68], [1.05, 8.64, 9.57], [2.11, 0.33, 8.11], [9.64, 8.17, 3.61], [7.38, 3.07, 5.2], [6.05, 5.85, 1.75], [0.81, 0.05, 2.44], [3.65, 3.66, 5.47], [0.48, 4.85, 6.86], [0.16, 7.3, 6.17], [3.84, 5.28, 7.82], [9.48, 3.16, 7.87], [8.68, 6.03, 7.92], [5.98, 1.11, 4.55], [4.32, 7.72, 2.83], [6.31, 9.15, 4.1], [1.41, 3.42, 9.02], [2.66, 10.49, 0.5], [7.26, 8.98, 8.36], [0.08, 5.33, 3.15], [4.03, 10.05, 5.24], [6.64, 3.62, 1.2], [7.17, 1.59, 9.26], [9.96, 3.13, 4.95], [3.22, 5.16, 3.27], [6.68, 4.65, 9.0], [9.87, 3.09, 2.3], [8.44, 8.77, 5.97], [5.96, 4.95, 6.18], [7.64, 0.72, 1.58], [5.22, 7.88, 8.85], [1.83, 3.07, 3.6], [9.84, 10.3, 8.01]], "Si": [[5.79, 0.81, 9.61], [8.0, 5.55, 9.31], [5.2, 10.33, 4.11], [4.58, 4.33, 6.73], [3.33, 3.67, 3.81], [7.53, 1.46, 4.95]], "Y": [[7.27, 3.05, 7.53], [9.2, 9.76, 2.06], [2.02, 6.52, 7.25], [0.34, 1.38, 4.14], [3.2, 9.33, 9.28], [4.95, 5.91, 9.94], [8.6, 2.38, 0.53], [2.6, 8.9, 1.96], [3.5, 1.42, 6.9]]}}, "density": {"method": "The volume that VASP's r²SCAN+rVV10 gave after the learned potential's quench.", "known_error": "It was 4% from the measured density (root mean square) in 45 oxide glasses and dense films.", "g_per_cm3": 3.55}, "thermal_conductivity": {"method": "Calculated by the harmonic theory of Allen and Feldman, in r²SCAN+rVV10 without spin, by our plane-wave PAW DFT code. That relaxed the cell's atoms again at its volume, to 0.003 eV/Å, and found its force constants by perturbation theory, at 500 eV and Γ. They were interpolated to 4×4×4 wavevectors, with the long-ranged forces of the Born charges. A mode's diffusivity sums its couplings to the others by the heat flux, and we gave that sum's delta function a Gaussian's standard deviation of 1.4 meV, which is four spacings of the lower half of the modes. The modes have Bose–Einstein statistics, and the structure is frozen at every temperature. Anharmonicity, the long free paths of sound waves, any electrons' heat and a film's interfaces are left out.", "known_error": "It usually reads low, and it failed its check on films. For about 55 bulk oxide glasses at room temperature, it gave a median 0.8 of the measured value, and 0.65 to 1.1 for eight in ten. About a quarter of those were measured as diffusivities, which we multiplied by our own heat capacities. For 19 oxide and nitride films the median was 0.8 too, but that range was 0.5 to 1.6, and it predicted the changes between one laboratory's films no better than assuming none. In–Zn and In–Ga–Zn oxides read 0.45 to 0.75, and no oxide of Hf or Zr could be checked. Other temperatures are nearly unchecked, and the cold values can be much lower still, as Si₃N₄'s was at 100 K.", "at_300_k_w_per_m_k": 1.0, "along_x_y_and_z_at_300_k_w_per_m_k": [0.965, 0.987, 1.06], "by_temperature_w_per_m_k": {"100 K": 0.458, "150 K": 0.665, "200 K": 0.816, "250 K": 0.924, "300 K": 1.0, "400 K": 1.1, "500 K": 1.16, "600 K": 1.2}}, "dielectric_response": {"method": "Perturbation theory in r²SCAN+rVV10 by our DFT code, on a shifted 2×2×2 mesh, with the ions' part from the harmonic modes at Γ. One soft mode can dominate that part in a cell.", "known_error": "These weren't themselves checked against measurements. In 356 oxide cells both constants were a median 2% above those of a method in VASP, whose static constant erred by about 25% against measured oxides. That one was 1.6 to 1.8 times too high for five of nine films with much La or Zr, and only 0.4 to 0.6 of the four highest measured constants, those of Nb₂O₅, SrTa₂O₆, LaLuO₃ and a bismuth borate.", "electronic_dielectric_constant": 2.96, "static_dielectric_constant": 9.74, "mean_born_charges_e": {"Al": 2.74, "B": 2.18, "O": -1.9, "Si": 3.17, "Y": 3.66}}, "run_times": ["r²SCAN+rVV10 relaxation, perturbation theory with a field and Allen–Feldman sums in our DFT code (98 atoms): 406 s on 16 vCPUs (AMD EPYC)."]}